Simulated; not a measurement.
{"formula": "RbAgI4", "space_group": "C2/m", "property": "relaxed structure and formation energy", "method": {"name": "r²SCAN+rVV10", "program": "our DFT code"}, "notes": ["The values with spin–orbit coupling rest on a further run, with no atom moved. All the others leave it out. In our tests on six compounds, our DFT code and VASP differed by 0.01 eV per atom on average in the coupling's effect on the formation energy.", "The hull is built from a list of measured and predicted phases of these elements, in the same method. Most of those were relaxed by a learned potential and then loosely by DFT, which in a few left the potential's cell as it was.", "In our tests the cohesive energies of 22 transition metals missed by 0.4 eV per atom on average, and a compound carries its elements' errors in proportion.", "A label such as I1 counts that element's sites, in the structure's order.", "The formation energy is relative to bcc Rb, fcc Ag and solid I₂.", "Our list of phases has no other structure of this formula, so none was compared.", "The gap of a halide in r²SCAN+rVV10 is typically 25 to 35% too narrow, by our tests.", "With spin–orbit coupling a gap in r²SCAN+rVV10 is usually too narrow, so it needn't be nearer the real one than the gap without."], "structure": {"cell": {"a": 9.767, "b": 6.361, "c": 8.28, "beta": 82.15}, "sites": [["Rb", "2a", 0, 0, 0], ["Ag", "2d", 0, 0.5, 0.5], ["I", "4i", 0.1231, 0, 0.5698], ["I", "4i", 0.3764, 0, 0.8135]], "relaxed_in": "r²SCAN+rVV10", "before_relaxation": {"source": "a calculated one from the Alexandria database", "space_group": "C2/m", "cell": {"a": 10.99, "b": 6.541, "c": 8.093, "beta": 90.98}, "sites": [["Rb", "2a", 0, 0, 0], ["Ag", "2d", 0, 0.5, 0.5], ["I", "4i", 0.1175, 0, 0.5801], ["I", "4i", 0.3801, 0, 0.7913]]}}, "values": {"formation_energy_eV_per_atom": -0.616, "energy_above_hull_meV_per_atom": 76, "cohesive_energy_eV_per_atom": 2.25, "band_gap_eV": 1.48, "gap_is_direct": false, "least_direct_gap_eV": 1.56, "density_g_per_cm3": 4.57, "volume_Å3_per_atom": 42.47, "magnetic_order": "none", "formation_energy_with_spin_orbit_eV_per_atom": -0.606, "band_gap_with_spin_orbit_eV": 1.29, "least_direct_gap_with_spin_orbit_eV": 1.35, "dimensions_of_bonding": 3, "is_polar": false, "nearest_neighbours_Å": {"Ag–I": 2.71, "I–I": 2.81, "Rb–I": 3.6}, "neighbours": {"Rb": "8 I (2 at 3.60, 2 at 3.79 and 4 at 3.80 Å) [distorted RbI₈ cube]", "Ag": "8 I (2 at 2.71, 4 at 3.48 and 2 at 3.65 Å, the nearest two 180° apart)", "I1": "1 I at 2.81 Å, 3 Ag (2 at 3.48 and 1 at 3.65 Å) and 1 Rb at 3.60 Å", "I2": "1 Ag at 2.71 Å and 3 Rb (1 at 3.79 and 2 at 3.80 Å)"}, "lowest_mixture_of_other_formulas": [{"formula": "RbI3", "space_group": "Pnma", "share_of_atoms": 0.667, "formation_energy_eV_per_atom": -0.905, "structure_is_from": "the Materials Project"}, {"formula": "AgI", "space_group": "P6_3mc", "share_of_atoms": 0.333, "formation_energy_eV_per_atom": -0.269, "structure_is_from": "the Materials Project"}], "energy_above_that_mixture_meV_per_atom": 76}, "notes_on_the_results": {"notes": ["DFT reaches this structure both by itself and after a learned potential has taken the relaxation's first steps. No distortion of lower symmetry was looked for, except any that an order of spins or orbitals brings, so the crystal may be unstable against one.", "Through its 8 I, Ag shares edges with 6 Ag. That count leaves out Rb.", "No moments survive from a start with parallel spins.", "The band gap is indirect, from the zone-boundary point k = (1, 0, 0.5) to the zone-boundary point k = (0, 0, 0.5). The least direct gap lies at the zone-boundary point k = (1, 0, 0.5). Here k is in the reciprocal axes of the conventional cell."], "on_the_method": {"known_error": "On compounds with a large volume per atom in our tests, it missed measured formation enthalpies by 0.06 eV per atom and volumes by 1.7% on average. Its competing phases and elements may have used any of our builds. Put on one zero, their energies agreed within 0.13 meV per atom in nine of ten, but about one magnetic run in fifty ended in another state."}}, "run_times": {"relaxation_and_ground_state": ["The learned potential PET-MAD, first guess at the structure, which DFT may not use (6 atoms): 13 s on 4 vCPUs (Intel Xeon).", "Our DFT code, r²SCAN+rVV10 single point, 3 runs (6 atoms): from 11 s (30 k-points) to 19 s (36 k-points, spin-polarised) on 4 vCPUs (Intel Xeon), summing to 49 s.", "Our DFT code, r²SCAN+rVV10 relaxation, 7 runs (6 atoms): from 11 s (30 k-points, 2 steps) to 65 s (36 k-points, 20 steps) on 4 vCPUs (Intel Xeon), summing to 5.0 min.", "Our DFT code, r²SCAN+rVV10 relaxation, 2 runs (6 atoms): 25 s (192 k-points, 12 steps) and 26 s (160 k-points, 8 steps) on 16 vCPUs (Intel Xeon).", "Our DFT code, r²SCAN+rVV10 single point with band energies, 2 runs (6 atoms, 36 k-points): 18 s (bands at 35 k-points) and 29 s (bands at 86 k-points) on 4 vCPUs (Intel Xeon).", "Our DFT code, r²SCAN+rVV10+SOC single point with band energies, 2 runs (6 atoms, 30 k-points): 8 s (bands at 11 k-points) and 14 s (with a search for the band edges over many further k-points) on 16 vCPUs (Intel Xeon).", "Together these used 47 vCPU-minutes."]}}